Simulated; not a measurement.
{"formula": "Tm", "space_group": "P6_3/mmc", "property": "the elastic constants, and the bulk, shear and Young's moduli, in a hybrid", "method": {"name": "small strains in a hybrid, starting from the crystal as relaxed in HSEsol", "program": "dft", "run_in": "HSEsol", "as_run": ["There are no reliable elastic constants in HSEsol. The change in r²SCAN's energies between the two k-meshes doesn't fit a stress that is linear in the strain, so it can't correct for the coarse k-mesh."], "in_general": "The crystal is strained slightly along each independent direction, in the hybrid that relaxed it and its own magnetic order. Each cell's atoms are relaxed on a coarse k-mesh, and r²SCAN's change of stress on a fine one corrects for that, except in a magnetic or correlated insulator, or where a strain nearly closes r²SCAN's gap. The moduli are Hill's means at 0 K. The DFT code relaxes the crystal and each strained cell's atoms, and gives the stresses. Our own scripts combine them and fit the constants.", "caveats": ["Our PAW files hold the 4f electrons of Tm in the core, as those of a trivalent ion, so its 4f moments and levels are left out unless a method treats that shell by name."]}, "caution": "Some of these results are doubtful; see the notes after them.", "structure": {"cell": {"a": 3.51, "c": 5.629}, "sites": [["Tm", "2c", "1/3", "2/3", 0.25]], "relaxed_in": "HSEsol", "starting_structure": "a measured one from the Crystallography Open Database"}, "values": {"bulk_modulus_in_GPa": null, "shear_modulus_in_GPa": null, "Young's_modulus_in_GPa": null}, "notes_on_the_results": {"notes": ["There are no reliable elastic constants in HSEsol. The change in r²SCAN's energies between the two k-meshes doesn't fit a stress that is linear in the strain, so it can't correct for the coarse k-mesh.", "A linear fit to the stresses all the same gives, in GPa, C₁₁ = 97.8, C₁₂ = 33.1, C₁₃ = 17.2, C₃₃ = 96.0, C₄₄ = 36.6 (atoms relaxed under strains of about 2%, x along a and y in the plane of a and b). Hill's mean of those gives a bulk modulus of 47.3 GPa and a shear modulus of 35.8 GPa. These numbers may be far off, and don't count as results."]}, "run_times": {"this_calculation": ["r²SCAN relaxation in a fixed cell for the elastic constants, 5 runs (2 atoms, 7,935 k-points, spin-polarised): from 15 s (1 step) to 1.7 min (3 steps) on 16 vCPUs, summing to 4.2 min.", "HSEsol relaxation in a fixed cell for the elastic constants, 5 runs (2 atoms, 847 k-points, spin-polarised): from 2.5 min to 11 min (both of those: 1 step) on 16 vCPUs, summing to 30 min.", "r²SCAN single point for the elastic constants, 14 runs (2 atoms, spin-polarised): from 13 s (847 k-points) to 77 s (7,935 k-points) on 4 vCPUs (Intel Xeon), summing to 8.3 min.", "r²SCAN single point for the elastic constants, 2 runs (2 atoms, 7,935 k-points, spin-polarised): 35 to 87 s each on 16 vCPUs.", "HSEsol single point for the elastic constants, 2 runs (2 atoms, 1,176 k-points, spin-polarised): 6.5 to 10 min each on 16 vCPUs.", "HSEsol single point for the elastic constants, unfinished (2 atoms, 1,176 k-points, spin-polarised): 5.0 h on 16 vCPUs (AMD EPYC).", "Together these used 95 vCPU-hours."]}}